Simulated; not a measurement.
{"series": "Responses to fields and strains: ZrO2 with n Ga on cation sites and n F on anion sites, in a cell of 32 formula units, stress-free", "what_changes": "the number n", "about": "These values are gathered from the members' own records, and the series may have further members that aren't given here. A pair of members is compared in the methods that have both. The methods disagree on it if two put it in opposite orders, each by more than any stated margin, and it's otherwise too close to tell if one is within that margin. Signs are counted likewise. A percentage is null where the mean size is within the margin. Agreement between methods doesn't show that they're right.", "quantities": [{"quantity": "the polar phase's mean static permittivity", "methods_and_checks": ["DFT, for one domain at 0 K, from structures that the learned potential PET-MAD proposed. Each functional has its own relaxations. Against measurements, the static permittivity of stress-free cells in r²SCAN+rVV10 had errors of −31 to +145% (8 values) in HfO2 and its alloys and −11 to +27% (6 values) in ZrO2 and its alloys."], "members": [{"member": "n = 0 (Zr32O64)", "r²SCAN+rVV10": 25.0, "r²SCAN": 25.8, "PBEsol": 26.4, "LDA": 24.5, "HSE06": 24.8}, {"member": "n = 1 (Zr31GaO63F)", "r²SCAN+rVV10": 25.1, "r²SCAN": 25.8, "PBEsol": 26.4, "LDA": 24.8, "HSE06": 24.7}, {"member": "n = 2 (Zr30Ga2O62F2)", "r²SCAN+rVV10": 25.0, "r²SCAN": 25.8, "PBEsol": 26.4, "LDA": 24.8, "HSE06": 24.7}, {"member": "n = 4 (Zr28Ga4O60F4)", "r²SCAN+rVV10": 29.0, "r²SCAN": 30.2, "PBEsol": 30.3, "LDA": 30.0, "HSE06": 31.8}], "agreement": {"margin": 0.3, "all methods": {"on_each_member's_sign": {"agree": 4, "disagree": 0}, "on_each_pair's_order": {"agree": 3, "disagree": 0, "too_close_to_tell": 3}}, "r²SCAN against r²SCAN+rVV10": {"on_each_member's_sign": {"agree": 4, "disagree": 0}, "on_each_pair's_order": {"agree": 3, "disagree": 0, "too_close_to_tell": 3}, "mean_difference": 0.875, "mean_absolute_difference_as_percent_of_the_mean_size": 3.4, "mean_absolute_difference_in_changes_between_members_as_percent_of_their_mean_size": 12.4}, "PBEsol against r²SCAN+rVV10": {"on_each_member's_sign": {"agree": 4, "disagree": 0}, "on_each_pair's_order": {"agree": 3, "disagree": 0, "too_close_to_tell": 3}, "mean_difference": 1.35, "mean_absolute_difference_as_percent_of_the_mean_size": 5.2, "mean_absolute_difference_in_changes_between_members_as_percent_of_their_mean_size": 3.3}, "LDA against r²SCAN+rVV10": {"on_each_member's_sign": {"agree": 4, "disagree": 0}, "on_each_pair's_order": {"agree": 3, "disagree": 0, "too_close_to_tell": 3}, "mean_difference": 0.0, "mean_absolute_difference_as_percent_of_the_mean_size": 1.9, "mean_absolute_difference_in_changes_between_members_as_percent_of_their_mean_size": 38.0}, "HSE06 against r²SCAN+rVV10": {"on_each_member's_sign": {"agree": 4, "disagree": 0}, "on_each_pair's_order": {"agree": 3, "disagree": 0, "too_close_to_tell": 3}, "mean_difference": 0.475, "mean_absolute_difference_as_percent_of_the_mean_size": 3.6, "mean_absolute_difference_in_changes_between_members_as_percent_of_their_mean_size": 80.2}}}, {"quantity": "the polar phase's e33, in C/m²", "methods_and_checks": ["DFT, for one domain at 0 K, from structures that the learned potential PET-MAD proposed. Each functional has its own relaxations. Signs are for an axis along the polarisation, as counted from the fluorite structure. This quantity wasn't checked against measurements in HfO2 or ZrO2."], "members": [{"member": "n = 0 (Zr32O64)", "r²SCAN+rVV10": -1.66, "r²SCAN": -1.48, "PBEsol": -1.56, "LDA": -1.78, "HSE06": -1.41}, {"member": "n = 1 (Zr31GaO63F)", "r²SCAN+rVV10": -1.71, "r²SCAN": -1.53, "PBEsol": -1.61, "LDA": -1.82, "HSE06": -1.45}, {"member": "n = 2 (Zr30Ga2O62F2)", "r²SCAN+rVV10": -1.69, "r²SCAN": -1.52, "PBEsol": -1.6, "LDA": -1.81, "HSE06": -1.45}, {"member": "n = 4 (Zr28Ga4O60F4)", "r²SCAN+rVV10": -1.55, "r²SCAN": -1.39, "PBEsol": -1.41, "LDA": -1.76, "HSE06": -0.89}], "agreement": {"margin": 0.015, "all methods": {"on_each_member's_sign": {"agree": 4, "disagree": 0}, "on_each_pair's_order": {"agree": 5, "disagree": 0, "too_close_to_tell": 1}}, "r²SCAN against r²SCAN+rVV10": {"on_each_member's_sign": {"agree": 4, "disagree": 0}, "on_each_pair's_order": {"agree": 5, "disagree": 0, "too_close_to_tell": 1}, "mean_difference": 0.172, "mean_absolute_difference_as_percent_of_the_mean_size": 10.4, "mean_absolute_difference_in_changes_between_members_as_percent_of_their_mean_size": 13.7}, "PBEsol against r²SCAN+rVV10": {"on_each_member's_sign": {"agree": 4, "disagree": 0}, "on_each_pair's_order": {"agree": 5, "disagree": 0, "too_close_to_tell": 1}, "mean_difference": 0.107, "mean_absolute_difference_as_percent_of_the_mean_size": 6.5, "mean_absolute_difference_in_changes_between_members_as_percent_of_their_mean_size": 29.4}, "LDA against r²SCAN+rVV10": {"on_each_member's_sign": {"agree": 4, "disagree": 0}, "on_each_pair's_order": {"agree": 5, "disagree": 0, "too_close_to_tell": 1}, "mean_difference": -0.14, "mean_absolute_difference_as_percent_of_the_mean_size": 8.5, "mean_absolute_difference_in_changes_between_members_as_percent_of_their_mean_size": 58.8}, "HSE06 against r²SCAN+rVV10": {"on_each_member's_sign": {"agree": 4, "disagree": 0}, "on_each_pair's_order": {"agree": 5, "disagree": 0, "too_close_to_tell": 1}, "mean_difference": 0.353, "mean_absolute_difference_as_percent_of_the_mean_size": 21.3, "mean_absolute_difference_in_changes_between_members_as_percent_of_their_mean_size": 249.0}}}, {"quantity": "the polar phase's d33 with its plane clamped, in pm/V", "methods_and_checks": ["DFT, for one domain at 0 K, from structures that the learned potential PET-MAD proposed. Each functional has its own relaxations. Signs are for an axis along the polarisation, as counted from the fluorite structure. This quantity wasn't checked against measurements in HfO2 or ZrO2."], "members": [{"member": "n = 0 (Zr32O64)", "r²SCAN+rVV10": -4.43, "r²SCAN": -3.9, "PBEsol": -4.29, "LDA": -4.76, "HSE06": -3.56}, {"member": "n = 1 (Zr31GaO63F)", "r²SCAN+rVV10": -4.53, "r²SCAN": -4.0, "PBEsol": -4.42, "LDA": -4.86, "HSE06": -3.65}, {"member": "n = 2 (Zr30Ga2O62F2)", "r²SCAN+rVV10": -4.45, "r²SCAN": -3.99, "PBEsol": -4.37, "LDA": -4.77, "HSE06": -3.68}, {"member": "n = 4 (Zr28Ga4O60F4)", "note": "Its own record lists a doubt. The polar phase's softest strain has a modulus of 46 GPa in r²SCAN+rVV10, 37 GPa in r²SCAN, 43 GPa in PBEsol, 48 GPa in LDA and 9 GPa in HSE06, so the constants d that involve it are uncertain.", "r²SCAN+rVV10": -4.12, "r²SCAN": -3.64, "PBEsol": -3.91, "LDA": -4.84, "HSE06": 0.32}], "agreement": {"margin": 0.05, "all methods": {"on_each_member's_sign": {"agree": 3, "disagree": 1}, "on_each_pair's_order": {"agree": 1, "disagree": 2, "too_close_to_tell": 3}}, "r²SCAN against r²SCAN+rVV10": {"on_each_member's_sign": {"agree": 4, "disagree": 0}, "on_each_pair's_order": {"agree": 4, "disagree": 0, "too_close_to_tell": 2}, "mean_difference": 0.5, "mean_absolute_difference_as_percent_of_the_mean_size": 11.4, "mean_absolute_difference_in_changes_between_members_as_percent_of_their_mean_size": 20.8}, "PBEsol against r²SCAN+rVV10": {"on_each_member's_sign": {"agree": 4, "disagree": 0}, "on_each_pair's_order": {"agree": 4, "disagree": 0, "too_close_to_tell": 2}, "mean_difference": 0.135, "mean_absolute_difference_as_percent_of_the_mean_size": 3.1, "mean_absolute_difference_in_changes_between_members_as_percent_of_their_mean_size": 33.6}, "LDA against r²SCAN+rVV10": {"on_each_member's_sign": {"agree": 4, "disagree": 0}, "on_each_pair's_order": {"agree": 2, "disagree": 2, "too_close_to_tell": 2}, "mean_difference": -0.425, "mean_absolute_difference_as_percent_of_the_mean_size": 9.7, "mean_absolute_difference_in_changes_between_members_as_percent_of_their_mean_size": 96.0}, "HSE06 against r²SCAN+rVV10": {"on_each_member's_sign": {"agree": 3, "disagree": 1}, "on_each_pair's_order": {"agree": 4, "disagree": 0, "too_close_to_tell": 2}, "mean_difference": 1.74, "mean_absolute_difference_as_percent_of_the_mean_size": 39.7, "mean_absolute_difference_in_changes_between_members_as_percent_of_their_mean_size": 881.6}}}, {"quantity": "the tetragonal phase's mean static permittivity", "methods_and_checks": ["DFT, for one domain at 0 K, from structures that the learned potential PET-MAD proposed. Each functional has its own relaxations. Against measurements, the static permittivity of stress-free cells in r²SCAN+rVV10 had errors of −31 to +145% (8 values) in HfO2 and its alloys and −11 to +27% (6 values) in ZrO2 and its alloys."], "members": [{"member": "n = 0 (Zr32O64)", "r²SCAN+rVV10": 48.7, "r²SCAN": 56.8, "PBEsol": 51.5, "LDA": 40.2, "HSE06": 52.3}, {"member": "n = 1 (Zr31GaO63F)", "r²SCAN+rVV10": 49.0, "r²SCAN": 55.4, "PBEsol": 52.7, "LDA": 39.0, "HSE06": 50.5}, {"member": "n = 2 (Zr30Ga2O62F2)", "note": "In HSE06 the tetragonal cell has distorted with the cell's own period, and only 53% of the Hf and Zr that could have eight bonds keep them. That can halve its permittivity. The other methods are in a less distorted form.", "r²SCAN+rVV10": 40.5, "r²SCAN": 44.6, "PBEsol": 42.4, "LDA": 36.2, "HSE06": 36.0}, {"member": "n = 4 (Zr28Ga4O60F4)", "note": "In every method the tetragonal cell has distorted with the cell's own period, and only 61 to 71% of the Hf and Zr that could have eight bonds keep them. That can halve its permittivity.", "r²SCAN+rVV10": 33.2, "r²SCAN": 33.3, "PBEsol": 34.1, "LDA": 33.6, "HSE06": 31.7}], "agreement": {"margin": 0.4, "all methods": {"on_each_member's_sign": {"agree": 4, "disagree": 0}, "on_each_pair's_order": {"agree": 5, "disagree": 1}}, "r²SCAN against r²SCAN+rVV10": {"on_each_member's_sign": {"agree": 4, "disagree": 0}, "on_each_pair's_order": {"agree": 5, "disagree": 0, "too_close_to_tell": 1}, "mean_difference": 4.67, "mean_absolute_difference_as_percent_of_the_mean_size": 10.9, "mean_absolute_difference_in_changes_between_members_as_percent_of_their_mean_size": 47.3}, "PBEsol against r²SCAN+rVV10": {"on_each_member's_sign": {"agree": 4, "disagree": 0}, "on_each_pair's_order": {"agree": 5, "disagree": 0, "too_close_to_tell": 1}, "mean_difference": 2.32, "mean_absolute_difference_as_percent_of_the_mean_size": 5.4, "mean_absolute_difference_in_changes_between_members_as_percent_of_their_mean_size": 16.7}, "LDA against r²SCAN+rVV10": {"on_each_member's_sign": {"agree": 4, "disagree": 0}, "on_each_pair's_order": {"agree": 5, "disagree": 0, "too_close_to_tell": 1}, "mean_difference": -5.6, "mean_absolute_difference_as_percent_of_the_mean_size": 13.5, "mean_absolute_difference_in_changes_between_members_as_percent_of_their_mean_size": 63.7}, "HSE06 against r²SCAN+rVV10": {"on_each_member's_sign": {"agree": 4, "disagree": 0}, "on_each_pair's_order": {"agree": 5, "disagree": 0, "too_close_to_tell": 1}, "mean_difference": -0.225, "mean_absolute_difference_as_percent_of_the_mean_size": 6.5, "mean_absolute_difference_in_changes_between_members_as_percent_of_their_mean_size": 49.1}}}, {"quantity": "the monoclinic phase's mean static permittivity", "methods_and_checks": ["DFT, for one domain at 0 K, from structures that the learned potential PET-MAD proposed. Each functional has its own relaxations. Against measurements, the static permittivity of stress-free cells in r²SCAN+rVV10 had errors of −31 to +145% (8 values) in HfO2 and its alloys and −11 to +27% (6 values) in ZrO2 and its alloys."], "members": [{"member": "n = 0 (Zr32O64)", "r²SCAN+rVV10": 19.8, "r²SCAN": 20.1, "PBEsol": 20.6, "LDA": 19.5, "HSE06": 19.2}, {"member": "n = 1 (Zr31GaO63F)", "r²SCAN+rVV10": 19.4, "r²SCAN": 19.8, "PBEsol": 20.3, "LDA": 19.2, "HSE06": 19.0}, {"member": "n = 2 (Zr30Ga2O62F2)", "r²SCAN+rVV10": 19.1, "r²SCAN": 19.5, "PBEsol": 20.0, "LDA": 19.0, "HSE06": 18.8}, {"member": "n = 4 (Zr28Ga4O60F4)", "r²SCAN+rVV10": 18.7, "r²SCAN": 19.2, "PBEsol": 19.8, "LDA": 18.7, "HSE06": 18.4}], "agreement": {"margin": 0.2, "all methods": {"on_each_member's_sign": {"agree": 4, "disagree": 0}, "on_each_pair's_order": {"agree": 3, "disagree": 0, "too_close_to_tell": 3}}, "r²SCAN against r²SCAN+rVV10": {"on_each_member's_sign": {"agree": 4, "disagree": 0}, "on_each_pair's_order": {"agree": 6, "disagree": 0}, "mean_difference": 0.4, "mean_absolute_difference_as_percent_of_the_mean_size": 2.1, "mean_absolute_difference_in_changes_between_members_as_percent_of_their_mean_size": 16.7}, "PBEsol against r²SCAN+rVV10": {"on_each_member's_sign": {"agree": 4, "disagree": 0}, "on_each_pair's_order": {"agree": 5, "disagree": 0, "too_close_to_tell": 1}, "mean_difference": 0.925, "mean_absolute_difference_as_percent_of_the_mean_size": 4.8, "mean_absolute_difference_in_changes_between_members_as_percent_of_their_mean_size": 25.0}, "LDA against r²SCAN+rVV10": {"on_each_member's_sign": {"agree": 4, "disagree": 0}, "on_each_pair's_order": {"agree": 5, "disagree": 0, "too_close_to_tell": 1}, "mean_difference": -0.15, "mean_absolute_difference_as_percent_of_the_mean_size": 0.8, "mean_absolute_difference_in_changes_between_members_as_percent_of_their_mean_size": 27.8}, "HSE06 against r²SCAN+rVV10": {"on_each_member's_sign": {"agree": 4, "disagree": 0}, "on_each_pair's_order": {"agree": 4, "disagree": 0, "too_close_to_tell": 2}, "mean_difference": -0.4, "mean_absolute_difference_as_percent_of_the_mean_size": 2.1, "mean_absolute_difference_in_changes_between_members_as_percent_of_their_mean_size": 27.8}}}]}